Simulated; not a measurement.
{"formula": "Ce2NCl2F", "space_group": "Ibam", "property": "refractive index and optical absorption", "method": {"name": "r²SCAN+U by independent particles, moved to HSE06's gap, without excitons, local fields, phonons or spin–orbit coupling", "program": "dft", "known_error": "We have no test on magnets, and in our tests on 54 other crystals with direct gaps over 1.2 eV, it missed the refractive index measured below the gap by 3% on average."}, "notes": ["Spin–orbit coupling, which is left out, splits a partly filled f shell, and may change the gap and this spectrum markedly.", "The onsets share the error of HSE06's gap. We have no test on such magnets, and in our tests on 44 magnetic insulators of 3d metals HSE06 missed the measured gap by 0.7 eV on average.", "The remaining notes are on the crystal's structure and ground state.", "In our tests on UO₂, CeO₂ and CeF₃, the gap in r²SCAN+U was about 1 to 3 eV too narrow (against the measured gaps in Chen and Kaltsoyannis, J. Phys. Chem. C 126, 11426, 2022; Lukens et al., Chemical Science, 2023; and Itoh et al., Journal of Luminescence, 2009).", "r²SCAN+U can choose the wrong magnetic order, or give one to a crystal that really has none."], "caution": "Some of these results are doubtful; see the notes after them.", "values": {"refractive_index_at_long_wavelengths": 2.0, "electronic_permittivity": 3.98, "refractive_index_at_589_nm": 2.04, "refractive_index_at_589_nm_by_polarisation": {"along a": 2.01, "along b": 2.02, "along c": 2.08}, "birefringence_at_long_wavelengths": 0.063, "birefringence_at_589_nm": 0.074, "abbe_number": 33, "onset_of_direct_absorption_at_1_per_μm_eV": 3.66, "onset_above_band_gap_eV": 0.55, "onset_of_direct_absorption_at_10_per_μm_eV": 5.35, "direct_absorption_at_589_nm_per_μm": 0, "efficiency_of_an_ideal_solar_cell_0.5_μm_thick_by_direct_absorption_percent": 1.4}, "structure": {"cell": {"a": 5.887, "b": 13.796, "c": 5.86}, "sites": [["Ce", "8j", 0.2154, 0.0904, 0], ["N", "4a", 0, 0, 0.25], ["Cl", "8j", 0.2261, 0.3168, 0], ["F", "4b", 0.5, 0, 0.25]], "relaxed_in": "r²SCAN+U (U = 1 eV on Ce)", "starting_structure": "a calculated one, made by putting other elements into a structure from the Materials Project or the Crystallography Open Database and relaxing it with the learned potential PET-OMat"}, "ground_state": {"method": "r²SCAN+U", "program": "dft", "energy_above_hull_meV_per_atom": 0, "magnetic_order": "antiferromagnetic", "kind_of_order_is_decided_in_this_method": false}, "notes_on_the_results": {"notes": ["Every transition is moved up by 1.73 eV, which makes the least direct gap 3.12 eV, as in HSE06. That is also its band gap.", "The transition across r²SCAN+U's least direct gap is forbidden or nearly so: its Kane energy 2|p|²/m is under 0.01 eV. No transition at that point up to 3.0 eV higher has a mean Kane energy of 1 eV.", "Direct absorption that is under 1 per μm, but can still matter in a thick piece, begins at the least direct gap of 3.12 eV.", "Some polarisation reaches 1 per μm at 3.18 eV, and at 3.71 eV all of them do, a spread of 0.53 eV. By axis, it is first reached at 3.71 eV along a, 3.68 eV along b and 3.18 eV along c. In between, the strongest absorption falls back to 1.3 per μm, at 3.34 eV.", "Up to 10 eV, the mean ε₂, smoothed by 0.1 eV, has peaks of 0.28 at 4.5 eV and 4.0 at 7.1 eV.", "Sunlight (AM1.5G) offers 1.3 mA/cm² above the band gap of 3.12 eV, of which a film 500 nm thick on a mirror, with no reflection at its front, absorbs 0.6. With only the radiative loss of a perfect absorber with that gap, a film's efficiency would be 1.4%. That is as uncertain as the absorption near the edge.", "The shift exceeds the gap that it corrects, so the strength of the absorption near the edge is uncertain. Where that absorption is strong, the index is uncertain too, even at long wavelengths. In a magnet one shift for all transitions is crude, and those within an ion's own shell, which colour many such crystals, are missing. r²SCAN+U misplaces the f levels of Ce, so the transitions from or to them are unreliable.", "The remaining notes are on the crystal's structure and ground state.", "The magnetic order is undecided, since the lowest states are too close to rank with confidence."]}, "run_times": {"this_property": ["HSE06 single point with band energies, with its SCF unconverged, 2 runs (24 atoms, 18 k-points, bands at 6 k-points, spin-polarised): 6.8 to 8.2 min each on 16 vCPUs (Intel Xeon).", "PBEsol+U single point, 2 runs (24 atoms, 8 k-points, spin-polarised): 99 s to 8.3 min each on 4 vCPUs (Intel Xeon).", "PBEsol+U search for the lowest filling of the orbitals (24 atoms, 8 k-points, spin-polarised, light settings): 3.3 min on 4 vCPUs (Intel Xeon).", "HSE06 single point with band energies (24 atoms, 18 k-points, bands at 6 k-points, spin-polarised): 10 min on 16 vCPUs (Intel Xeon).", "r²SCAN+U single point with independent-particle optics, 2 runs (24 atoms, 80 k-points, spin-polarised): 2.4 min (1 k-point for the optics, 130 empty bands) and 39 min (188 empty bands, k·p interpolation between the k-points) on 16 vCPUs (Intel Xeon).", "Together these used 18 vCPU-hours."]}}